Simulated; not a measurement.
{"formula": "InAl(BO3)2", "space_group": "R-3", "property": "relaxed structure and formation energy", "method": {"name": "r²SCAN", "program": "dft", "known_error": "On oxides and halides in our tests, it missed measured formation enthalpies by 0.07 eV per atom and volumes by 1% on average. Its competing phases and elements may have used any of our builds. Put on one zero, their energies agreed within 0.13 meV per atom in nine of ten, but about one magnetic run in fifty ended in another state."}, "notes": ["A learned potential took the relaxation's first steps, and DFT finished it. No distortion of lower symmetry was looked for, except any that an order of spins or orbitals brings, so the crystal may be unstable against one.", "The hull is built from a list of measured and predicted phases of these elements, in the same method. Most of those were relaxed by a learned potential and then loosely by DFT, which in a few left the potential's cell as it was.", "Our list of phases has no other structure of this formula, so none was compared.", "The gap in r²SCAN is typically 20 to 30% too narrow, by our tests."], "structure": {"cell": {"a": 4.647, "c": 14.637}, "sites": [["In", "3a", 0, 0, 0], ["Al", "3b", 0, 0, 0.5], ["B", "6c", 0, 0, 0.2421], ["O", "18f", 0.0233, 0.387, 0.9103]], "relaxed_in": "r²SCAN", "before_relaxation": {"source": "a calculated one, made by putting other elements into a structure from the Materials Project or the Crystallography Open Database and relaxing it with the learned potential PET-OMat", "space_group": "R-3", "cell": {"a": 4.694, "c": 14.831}, "sites": [["In", "3a", 0, 0, 0], ["Al", "3b", 0, 0, 0.5], ["B", "6c", 0, 0, 0.2416], ["O", "18f", 0.0237, 0.3882, 0.91]]}}, "values": {"formation_energy_eV_per_atom": -2.63, "energy_above_hull_meV_per_atom": 0, "cohesive_energy_eV_per_atom": 6.17, "band_gap_eV": 4.83, "gap_is_direct": false, "least_direct_gap_eV": 4.9, "density_g_per_cm3": 4.72, "volume_Å3_per_atom": 9.12, "magnetic_order": "none", "dimensions_of_bonding": 3, "is_polar": false, "nearest_neighbours_Å": {"B–O": 1.38, "Al–O": 1.91, "In–O": 2.19}, "neighbours": {"In": "6 O at 2.19 Å [InO₆ octahedron]", "Al": "6 O at 1.91 Å [AlO₆ octahedron]", "B": "3 O at 1.38 Å", "O": "1 B at 1.38 Å, 1 Al at 1.91 Å (B–O–Al 123°) and 1 In at 2.19 Å"}, "shortest_distances_of_other_pairs_Å": {"In–Al": 3.63}, "lowest_mixture_of_other_formulas": [{"formula": "InBO3", "space_group": "R-3c", "share_of_atoms": 0.5, "formation_energy_eV_per_atom": -2.287, "structure_is_from": "the Materials Project"}, {"formula": "Al4B6O15", "space_group": "R3", "share_of_atoms": 0.312, "formation_energy_eV_per_atom": -2.88, "structure_is_from": "the Materials Project"}, {"formula": "Al8O5(BO4)(BO3)3", "space_group": "C2/m", "share_of_atoms": 0.188, "formation_energy_eV_per_atom": -3.087}], "energy_above_that_mixture_meV_per_atom": -7}, "notes_on_the_results": {"notes": ["Through its 6 O, In shares corners with 6 Al and 6 B. Through its 6 O, Al shares corners with 6 In and 6 B. Through its 3 O, B shares corners with 3 In and 3 Al.", "The formation energy is relative to tetragonal In, fcc Al, α-rhombohedral B and O₂ molecules.", "The relaxed crystal is itself among the listed phases, one from Alexandria.", "No moments survive from a start with parallel spins.", "The band gap is indirect, from the zone-boundary point k = (0.5, 0, 0.5) to Γ. The least direct gap lies at Γ. Here k is in the reciprocal axes of the conventional cell."]}, "run_times": {"relaxation_and_ground_state": ["The learned potential PET-MAD, first guess at the structure, which DFT may not use (10 atoms): 11 s on 4 vCPUs (AMD EPYC).", "r²SCAN single point, 2 runs (10 atoms): 4 s (100 k-points, spin-polarised) and 4 s (448 k-points) on 4 vCPUs.", "r²SCAN relaxation (10 atoms, 100 k-points, 5 steps): 6 s on 4 vCPUs (AMD EPYC).", "r²SCAN single point with band energies, 2 runs (10 atoms, 100 k-points): 6 s (bands at 31 k-points) and 13 s (bands at 139 k-points) on 4 vCPUs (Intel Xeon).", "Together these used 2.9 vCPU-minutes."]}}